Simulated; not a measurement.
{"formula": "Ca2Pt4CuGa3", "space_group": "P-4m2", "property": "orbital make-up of the electronic states", "method": {"name": "r²SCAN, with Löwdin's projections of the states", "program": "our DFT code", "known_error": "In our tests on 61 crystals, our DFT code and VASP agreed within 0.05 eV on a centre and 1 point on a share nine times in ten, but another choice of orbitals often changes a share by 10 to 60% of itself, and typically moves a centre by 0.1 eV, or by 0.3 for an early metal's d and 0.7 for a metal's p."}, "notes": ["Our DFT code projects the states on free atoms' orbitals, made orthogonal by Löwdin's method, and our own script averages over energy, so counts and shares are approximate.", "A shell's centre is the mean energy of the middle 80% of its filled states, over all its element's atoms, and its marks are the means around their 10% and 90% points. Its count includes its share of the bonds, so a formally empty shell has one too.", "Energies are from the Fermi level, and states are counted down to −12 eV, or −17 for Ga 4s and Ga 4p. A shell may have gaps between its marks, so its centre is a mean and needn't be a level. Weight in a distant band can pull a mark far out, and the centre too.", "Densities of states are of both spins, and are converged to about 5%, except beside narrow peaks and in dips. Those at the Fermi level are averaged over about 0.1 eV, so beside a steep edge they take in its tail.", "The rest of the states lies in shells that aren't named, such as most elements' outer s, or in no orbital, as between the atoms. Most metals' empty p shells aren't projected on, so their neighbours' counts and shares take in part of that weight.", "The empty d shell of Ca is projected on for the shares, and not for the counts.", "The d shell of Ca is wide enough to take in part of the neighbours' states, so its weight at the Fermi level can be too high.", "These states are calculated without spin–orbit coupling, which would split Pt 5d."], "structure": {"cell": {"a": 4.099, "c": 10.839}, "sites": [["Ca", "2g", 0, 0.5, 0.2574], ["Pt", "1a", 0, 0, 0], ["Pt", "1b", 0.5, 0.5, 0], ["Pt", "2g", 0, 0.5, 0.639], ["Cu", "1c", 0.5, 0.5, 0.5], ["Ga", "1d", 0, 0, 0.5], ["Ga", "2g", 0, 0.5, 0.8654]], "relaxed_in": "r²SCAN", "starting_structure": "a calculated one from the Alexandria database"}, "values": {"filled_shells": {"Pt 5d": {"electrons_per_atom": 9.1, "centre_eV": -3.6, "lower_mark_eV": -5.3, "upper_mark_eV": -1.9}, "Cu 3d": {"electrons_per_atom": 9.8, "centre_eV": -2.65, "lower_mark_eV": -4.2, "upper_mark_eV": -1.6}, "Ga 4s": {"electrons_per_atom": 1.4, "centre_eV": -6.9, "lower_mark_eV": -9.0, "upper_mark_eV": -1.5}, "Ga 4p": {"electrons_per_atom": 2.4, "centre_eV": -3.58, "lower_mark_eV": -6.1, "upper_mark_eV": -0.6}}, "states_at_the_fermi_level_per_eV_per_atom": 0.35, "mean_states_per_eV_per_atom_in_ranges_from_the_fermi_level": {"−1.5 to 0 eV": 0.36, "−0.3 to 0 eV": 0.38, "0 to 0.3 eV": 0.34, "0 to 1.5 eV": 0.43}, "shares_at_the_fermi_level_percent": {"Ga 4p": 35, "Pt 5d": 23, "Ca 3d": 15, "Ga 4s": 8, "Cu 3d": 4, "the rest": 15}, "states_at_the_fermi_level_per_eV_per_atom_of_its_element": {"Ca 3d": 0.27, "Pt 5d": 0.21, "Cu 3d": 0.14, "Ga 4s": 0.093, "Ga 4p": 0.41}}, "ground_state": {"method": "r²SCAN", "program": "our DFT code", "energy_above_hull_meV_per_atom": 15, "magnetic_order": "none"}, "notes_on_the_results": {"notes": ["Within 1.5 eV of the Fermi level the density of states, per eV and atom and averaged over about 0.1 eV, is highest (0.57) at −1.35 eV. Within 1.5 eV of the Fermi level it is lowest (0.24) at −0.80 eV."]}, "run_times": {"this_property": ["Our DFT code, r²SCAN single point with density of states, 2 runs (10 atoms, 324 k-points, 1,536-point k-mesh for the density of states): 32 to 45 s each on 16 vCPUs (AMD EPYC).", "Of these, the runs added for the analysis of the shells (methods run: r²SCAN) used 8.5 vCPU-minutes.", "Of these, the runs added for the analysis of the Fermi level (methods run: r²SCAN) used 12 vCPU-minutes.", "A calculation may also rest on runs that weren't added for it."]}}